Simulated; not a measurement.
{"formula": "GdCmS3", "space_group": "Pnma", "property": "Mössbauer parameters", "of": {"nucleus": "155Gd"}, "method": {"name": "r²SCAN", "program": "dft", "known_error": "In our tests its isomer shifts missed 17 measured ones by 0.02 mm/s on average, of a range of 0.7."}, "notes": ["The parameters are for atoms at rest. Velocities are for the γ ray of 86.5 keV. The coupling is eQVzz, for the ground level's tabulated quadrupole moment Q of +1270 mb (Stone, IAEA, INDC(NDS)-0833, 2021).", "The isomer shift is against a source in SmPd₃, from the density at the nucleus by a straight line that is fitted to the measured shifts of 17 sites. Thirteen of those sites are in closely related silicides, and none is in an oxide. In our tests on three metals, Vzz was 0.4 to 1.6 times the measured one.", "Spin–orbit coupling is left out, which can move the gradients at and beside Gd and Cm. In our tests it moved some heavy elements' by next to nothing, and Bi's in Bi₂Se₃ by over half.", "The gradients are those of the magnetic state, whose order, uneven filling of the orbitals or slight distortion can give a site a gradient or an asymmetry that the structure's symmetry forbids.", "The remaining notes are on the crystal's structure and ground state.", "Nearly all the compounds of Cm from which the hull is built are copies of like elements' compounds, so a missing competing phase is likelier than usual.", "The gap in r²SCAN is typically 20 to 30% too narrow, by our tests.", "r²SCAN can choose the wrong magnetic order, or give one to a crystal that really has none."], "structure": {"cell": {"a": 7.397, "b": 3.973, "c": 15.368}, "sites": [["Gd", "4c", 0.2338, 0.25, 0.0431], ["Cm", "4c", 0.3573, 0.25, 0.7963], ["S", "4c", 0.1256, 0.25, 0.4339], ["S", "4c", 0.3503, 0.25, 0.2181], ["S", "4c", 0.4888, 0.25, 0.6073]], "relaxed_in": "r²SCAN", "starting_structure": "a guess, made by putting other elements into another crystal's structure, with its cell estimated from like compounds, by learned potentials and a fit to DFT's volumes"}, "values": {"sites": {"Gd": {"isomer_shift_mm_per_s": 0.54, "quadrupole_coupling_mm_per_s": -3.05, "Vzz_1e21_V_per_m2": -6.94, "asymmetry": 0.5, "Vzz_axis": "at 49° to its shortest bond (to S)"}}}, "ground_state": {"method": "r²SCAN", "program": "dft", "energy_above_hull_meV_per_atom": 0, "magnetic_order": "antiferromagnetic"}, "notes_on_the_results": {"notes": ["No hyperfine field is given, since in our tests at Eu and Gd its contact part was 3 to 8 times the whole measured field."]}, "run_times": {"this_property": ["r²SCAN single point with electric field gradients (20 atoms, 100 k-points, spin-polarised): 99 s on 16 vCPUs (Intel Xeon)."]}}